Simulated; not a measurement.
{"formula": "NiTa3S6", "space_group": "P6_322", "property": "core-level shift in X-ray photoemission", "of": {"line": "Ta 4f", "reference": "tantalum, in space group 229"}, "method": {"name": "r²SCAN without spin–orbit coupling, with a core electron lifted to the Fermi level on one atom in a supercell of 60 atoms, and the valence electrons relaxed (ΔSCF). Our own script subtracts the reference crystal's result", "program": "VASP 6.6.1", "known_error": "Our only tests on magnets were ten lines of Fe, Co, Ni, NiO, Co₃Sn₂S₂, CuBi₂O₄ and VN (to which r²SCAN gives moments), of which divalent Cu's lay 1.5 eV below the measured one, and the others from 0.7 below to 0.4 above, while in ionic oxides without moments most lines were about 1 eV too high."}, "notes": ["The sites of Ta are numbered as the structure lists them, and a value without a site is the mean over its atoms.", "A positive shift is a higher binding energy than the reference's. The initial-state part is from the level's depth in the ground state, and the screening part is positive where the hole is screened less well than in the reference. Satellites, vibrations and surfaces are left out.", "The level's depth is from the crystal's own cell, and the screening part from two runs of the supercell with the same settings, with the hole and without. There the hole's atom is a species of its own, and the others may have softer PAW files.", "The reference was calculated at its measured structure.", "The remaining notes are on the crystal's structure and ground state.", "Without a U, r²SCAN can turn an insulating sulfide or selenide with moments into a metal, as r²SCAN did GaV₄S₈ in our tests, though most such metals had no gap in HSE06 either.", "r²SCAN can give a metal moments that are too large, or that the real one lacks, and can choose the wrong order."], "values": {"binding_energy_from_the_fermi_level_eV": 22.97, "binding_energy_shift_eV": 1.37, "initial_state_part_eV": 1.3, "screening_part_eV": 0.07, "binding_energy_from_the_fermi_level_by_site_eV": {"Ta1": 22.93, "Ta2": 22.99}, "binding_energy_shift_by_site_eV": {"Ta1": 1.33, "Ta2": 1.39}, "initial_state_part_by_site_eV": {"Ta1": 1.26, "Ta2": 1.31}, "screening_part_by_site_eV": {"Ta1": 0.07, "Ta2": 0.07}, "counted_from": "the Fermi level", "reference_counted_from": "the Fermi level"}, "structure": {"cell": {"a": 5.768, "c": 12.02}, "sites": [["Ni", "2c", "1/3", "2/3", 0.25], ["Ta", "2a", 0, 0, 0], ["Ta", "4f", "1/3", "2/3", 0.5028], ["S", "12i", -0.0005, 0.3324, 0.8703]], "relaxed_in": "r²SCAN", "starting_structure": "a calculated one from the Materials Cloud three-dimensional crystals database, as copied in the data set Massive Atomic Diversity"}, "ground_state": {"method": "r²SCAN", "program": "our DFT code", "energy_above_hull_meV_per_atom": 0, "magnetic_order": "antiferromagnetic"}, "notes_on_the_results": {"notes": ["The spins were started in the crystal's antiferromagnetic order. The reference, tantalum, is calculated with no moments allowed, so any shift includes what the moments themselves do."]}, "run_times": {"this_property": ["VASP, r²SCAN ground state with its core levels, 2 runs: 19 s (1 atom, 23×23×23 k-mesh) and 26 min (20 atoms, 324 k-points, spin-polarised) on 16 vCPUs (AMD EPYC).", "VASP, r²SCAN ΔSCF core-level binding energy from a ground state and a core-hole run, 3 runs: from 5.0 min (27 atoms, 4×4×4 k-mesh) to 51 min (60 atoms, 48 k-points, spin-polarised) on 16 vCPUs, summing to 86 min.", "Together these used 30 vCPU-hours.", "Its runs, timed or not, include those on its reference."]}}